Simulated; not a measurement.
{"formula": "SrLaAuIn", "space_group": "F-43m", "property": "orbital make-up of the electronic states", "method": {"name": "r²SCAN, with Löwdin's projections of the states", "program": "our DFT code", "known_error": "In our tests on 61 crystals, our DFT code and VASP agreed within 0.05 eV on a centre and 1 point on a share nine times in ten, but another choice of orbitals often changes a share by 10 to 60% of itself, and typically moves a centre by 0.1 eV, or by 0.3 for an early metal's d and 0.7 for a metal's p."}, "notes": ["Our DFT code projects the states on free atoms' orbitals, made orthogonal by Löwdin's method, and our own script averages over energy, so counts and shares are approximate.", "A shell's centre is the mean energy of the middle 80% of its filled states, over all its element's atoms, and its marks are the means around their 10% and 90% points. Its count includes its share of the bonds, so a formally empty shell has one too.", "Energies are from the Fermi level, and states are counted down to −12 eV, or −17 for La 5d, In 5s and In 5p. A shell may have gaps between its marks, so its centre is a mean and needn't be a level. Weight in a distant band can pull a mark far out, and the centre too.", "Densities of states are of both spins, and are converged to about 5%, except beside narrow peaks and in dips. Those at the Fermi level are averaged over about 0.1 eV, so beside a steep edge they take in its tail.", "The rest of the states lies in shells that aren't named, such as most elements' outer s, or in no orbital, as between the atoms. Most metals' empty p shells aren't projected on, so their neighbours' counts and shares take in part of that weight.", "The empty d shell of Sr is projected on for the shares, and not for the counts.", "The d shells of Sr and La are wide enough to take in part of the neighbours' states, so their weight in the filled states and at the Fermi level can be too high.", "The f shell of La is empty in the free atom, so its count is mixed in from other states, and its weight in the filled states and at the Fermi level depends much on the projection.", "These states are calculated without spin–orbit coupling, which would split Au 5d and In 5p."], "values": {"filled_shells": {"La 5d": {"electrons_per_atom": 2.3, "centre_eV": -1.91, "lower_mark_eV": -4.9, "upper_mark_eV": -0.3}, "La 4f": {"electrons_per_atom": 0.1, "centre_eV": -1.27, "lower_mark_eV": -4.2, "upper_mark_eV": -0.1}, "Au 5d": {"electrons_per_atom": 9.7, "centre_eV": -4.24, "lower_mark_eV": -4.4, "upper_mark_eV": -3.9}, "In 5s": {"electrons_per_atom": 1.4, "centre_eV": -5.24, "lower_mark_eV": -6.0, "upper_mark_eV": -3.3}, "In 5p": {"electrons_per_atom": 2.6, "centre_eV": -1.09, "lower_mark_eV": -3.7, "upper_mark_eV": -0.2}}, "states_at_the_fermi_level_per_eV_per_atom": 0.77, "mean_states_per_eV_per_atom_in_ranges_from_the_fermi_level": {"−1.5 to 0 eV": 0.74, "−0.3 to 0 eV": 0.73, "0 to 0.3 eV": 0.59, "0 to 1.5 eV": 0.71}, "shares_at_the_fermi_level_percent": {"In 5p": 42, "La 5d": 27, "Sr 4d": 13, "La 4f": 4, "Au 5d": 4, "In 5s": 1, "the rest": 9}, "states_at_the_fermi_level_per_eV_per_atom_of_its_element": {"Sr 4d": 0.39, "La 5d": 0.82, "La 4f": 0.14, "Au 5d": 0.14, "In 5s": 0.026, "In 5p": 1.29}}, "structure": {"cell": {"a": 7.794}, "sites": [["Sr", "4a", 0, 0, 0], ["La", "4b", 0.5, 0.5, 0.5], ["Au", "4c", 0.25, 0.25, 0.25], ["In", "4d", 0.75, 0.75, 0.75]], "relaxed_in": "r²SCAN", "starting_structure": "a calculated one from the Alexandria database"}, "ground_state": {"method": "r²SCAN", "program": "our DFT code", "energy_above_hull_meV_per_atom": 93, "magnetic_order": "none"}, "notes_on_the_results": {"notes": ["Within 1.5 eV of the Fermi level the density of states, per eV and atom and averaged over about 0.1 eV, is highest (1.91) at the upper end of that range. Within 1.5 eV of the Fermi level it is lowest (0.23) at +0.50 eV."]}, "run_times": {"this_property": ["Our DFT code, r²SCAN single point with density of states, 2 runs (4 atoms, 8×8×8 k-mesh, 15×15×15 k-mesh for the density of states): 18 to 19 s each on 4 vCPUs (AMD EPYC).", "Of these, the runs added for the analysis of the shells (methods run: r²SCAN) used 76 vCPU-seconds.", "Of these, the runs added for the analysis of the Fermi level (methods run: r²SCAN) used 72 vCPU-seconds.", "A calculation may also rest on runs that weren't added for it."]}}